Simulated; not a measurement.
{"formula": "ZnMnCr4Te8", "space_group": "F-43m", "property": "electric field gradients and quadrupole couplings", "method": {"name": "r²SCAN+rVV10", "program": "dft", "known_error": "In our tests on 74 crystals, none a known magnet or with a U, 83 quadrupole couplings lay typically 10% from the measured ones, but small ones can be far off, and in four salts with nearly degenerate d orbitals Fe's Mössbauer splittings were mostly 1.6 to 3 times too large."}, "notes": ["The gradients are for atoms at rest. Vzz is the tensor's principal value of largest size. A coupling is the size of eQVzz/h, for the isotope's tabulated quadrupole moment Q (Stone, IAEA, INDC(NDS)-0833, 2021). A site's number counts its element's sites in the structure's order.", "Spin–orbit coupling is left out, which can move the gradients at and beside Te. In our tests it moved some heavy elements' by next to nothing, and Bi's in Bi₂Se₃ by over half.", "The gradients are those of the magnetic state, whose order, uneven filling of the orbitals or slight distortion can give a site a gradient or an asymmetry that the structure's symmetry forbids. Where it makes a site's atoms differ, the largest is given. An NQR line leaves out the hyperfine field of that order, which would split it.", "The remaining notes are on the crystal's structure and ground state.", "r²SCAN+rVV10 can choose the wrong magnetic order, or give one to a crystal that really has none."], "caution": "The crystal's structure or ground state is in some doubt; see the notes after the results.", "structure": {"cell": {"a": 11.404}, "sites": [["Zn", "4a", 0, 0, 0], ["Mn", "4c", 0.25, 0.25, 0.25], ["Cr", "16e", 0.6251, 0.6251, 0.6251], ["Te", "16e", 0.3852, 0.3852, 0.3852], ["Te", "16e", 0.8658, 0.8658, 0.8658]], "relaxed_in": "r²SCAN+rVV10", "starting_structure": "a guess, made by putting other elements into another crystal's structure, and relaxing or resizing it with learned potentials"}, "values": {"sites": {"Zn": {"Vzz_1e21_V_per_m2": 0.0}, "Mn": {"Vzz_1e21_V_per_m2": 0.0}, "Cr": {"Vzz_1e21_V_per_m2": -1.08, "asymmetry": 0.0, "Vzz_axis": "along ⟨111⟩", "isotope": "53Cr", "quadrupole_coupling_size_MHz": 3.91, "highest_NQR_line_MHz": 1.95}, "Te1": {"Vzz_1e21_V_per_m2": 2.56, "asymmetry": 0.0}, "Te2": {"Vzz_1e21_V_per_m2": 11.4, "asymmetry": 0.0}}}, "ground_state": {"method": "r²SCAN+rVV10", "program": "dft", "energy_above_hull_meV_per_atom": 0, "magnetic_order": "ferromagnetic"}, "notes_on_the_results": {"notes": ["Among the atoms of Cr, Vzz lies along 4 different directions.", "By Löwdin's projections, Cr's d orbitals hold 4.82 electrons, and dxy + dx²−y² − (dxz + dyz)/2 − dz² is −0.03, with z along the axis of Vzz. These counts move charge from anions to cations, so they compare only between sites with like neighbours, and to about 0.03 electron. A positive imbalance makes Vzz more positive, but uneven p orbitals, which aren't counted, often outweigh it.", "The remaining notes are on the crystal's structure and ground state.", "The gap depends on the magnetic order: on the k-points of the final runs in r²SCAN+rVV10, an order with opposed spins at +14.5 meV per Mn or Cr atom has a gap about 0.4 eV wider than the given order's.", "Calculated moments can open a gap as narrow as this crystal's in one that is really a metal, as r²SCAN's do in TaSe₂, though a real gap may also be wider."]}, "run_times": {"this_property": ["r²SCAN+rVV10 single point with electric field gradients (14 atoms, 6×6×6 k-mesh, spin-polarised): 48 s on 16 vCPUs (AMD EPYC).", "r²SCAN+rVV10 single point (14 atoms, 6×6×6 k-mesh, spin-polarised): 50 s on 16 vCPUs (AMD EPYC).", "Together these used 26 vCPU-minutes."]}}